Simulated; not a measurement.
{"material": "amorphous As₁₁Ge₁₁Se₇₈", "nominal_atomic_percent": {"As": 11.0, "Ge": 11.0, "Se": 78.0}, "how_its_cells_were_made": "A learned potential (a NEP) cooled 6 melts of about 100 atoms (starting temperature 1200 K) at 0.7 K/ps, under 0.3 GPa, and another, PET-MAD, annealed them. VASP, in r²SCAN+rVV10 without spin, then relaxed each glass's atoms and volume at 0 K. The melts were cooled under a load, which was chosen to bring six trial glasses near their measured densities. So fast a quench leaves more disorder than a real glass has, and the composition may really crystallise or unmix.", "cell": "Number 3 of 6. One cell's values scatter about the glass's.", "atoms_in_the_cell": {"As": 10, "Ge": 11, "Se": 76}, "structure": {"method": "A learned potential's quench, last relaxed in r²SCAN+rVV10 by our DFT code.", "cubic_cell_side_angstrom": 14.328, "positions_angstrom": {"As": [[0.69, 10.36, 8.27], [13.11, 12.72, 7.17], [5.97, 6.63, 11.32], [11.7, 3.37, 9.37], [6.39, 0.28, 8.06], [14.05, 7.36, 6.78], [10.89, 12.04, 13.87], [2.25, 5.23, 2.45], [10.36, 9.84, 4.34], [0.47, 0.93, 6.37]], "Ge": [[4.79, 12.28, 13.91], [1.56, 13.94, 12.85], [13.66, 4.37, 5.88], [5.25, 9.56, 7.71], [2.73, 6.67, 9.07], [11.38, 8.83, 13.17], [6.18, 8.65, 14.11], [7.55, 13.32, 3.91], [11.57, 5.87, 11.29], [7.79, 13.72, 0.87], [4.98, 7.1, 2.9]], "Se": [[13.18, 4.13, 11.15], [11.24, 6.49, 13.57], [9.29, 4.47, 6.08], [9.7, 9.06, 6.51], [2.9, 2.97, 11.91], [6.12, 9.71, 5.47], [6.34, 3.99, 3.9], [11.5, 2.49, 1.12], [12.29, 7.85, 10.1], [4.46, 5.37, 1.38], [1.15, 3.88, 0.76], [9.99, 9.95, 0.41], [3.61, 7.89, 7.2], [1.48, 10.48, 5.99], [7.71, 7.47, 12.74], [6.49, 10.81, 13.11], [1.53, 7.46, 1.85], [7.67, 11.72, 2.15], [10.24, 4.24, 3.94], [8.25, 1.05, 9.34], [11.31, 12.96, 1.71], [1.0, 5.95, 5.29], [3.14, 4.33, 8.58], [0.68, 12.56, 1.71], [7.24, 6.77, 9.22], [12.67, 0.45, 1.06], [10.01, 6.37, 2.91], [5.42, 3.73, 8.94], [8.77, 12.68, 5.86], [2.01, 7.94, 10.96], [7.39, 3.08, 5.75], [1.89, 0.06, 0.85], [1.85, 10.73, 0.8], [9.78, 4.59, 10.4], [7.76, 8.01, 5.68], [13.72, 12.99, 12.45], [8.39, 2.24, 13.53], [12.61, 9.0, 4.17], [13.71, 9.4, 13.45], [7.11, 4.11, 14.04], [0.07, 12.19, 5.17], [10.89, 12.16, 4.99], [12.07, 5.94, 6.67], [4.0, 11.18, 1.54], [1.1, 1.47, 11.44], [8.25, 0.9, 2.68], [0.67, 12.74, 8.72], [2.98, 8.33, 3.48], [0.39, 6.18, 8.81], [10.65, 2.9, 13.31], [3.06, 2.76, 14.22], [4.01, 2.06, 5.66], [11.6, 1.07, 10.13], [4.01, 7.79, 13.71], [10.34, 0.34, 8.3], [14.13, 10.84, 11.65], [0.1, 2.97, 7.64], [9.04, 13.42, 13.21], [6.14, 4.25, 11.87], [6.13, 12.58, 9.37], [7.01, 9.09, 9.24], [5.68, 0.1, 0.04], [2.77, 0.57, 7.0], [4.21, 11.6, 8.36], [6.86, 8.31, 2.06], [10.59, 9.24, 10.99], [0.8, 1.85, 4.17], [5.17, 1.53, 9.78], [12.65, 10.44, 7.82], [3.68, 9.27, 11.85], [5.37, 5.92, 4.94], [5.3, 13.16, 4.72], [13.03, 2.94, 4.09], [3.38, 12.71, 12.01], [4.28, 0.68, 3.75], [12.11, 7.3, 2.56]]}}, "density": {"method": "The volume that VASP's r²SCAN+rVV10 gave after the learned potential's quench.", "known_error": "It was about 4% under the measured density in 32 chalcogenide glasses and films.", "g_per_cm3": 4.26}, "thermal_conductivity": {"method": "Calculated by the harmonic theory of Allen and Feldman, in r²SCAN+rVV10 without spin, by our plane-wave PAW DFT code. That relaxed the cell's atoms again at its volume, to 0.003 eV/Å, and found its force constants by perturbation theory, at 300 eV and Γ. They were interpolated to 4×4×4 wavevectors, with the long-ranged forces of the Born charges. A mode's diffusivity sums its couplings to the others by the heat flux, and we gave that sum's delta function a Gaussian's standard deviation of 0.39 meV, which is four spacings of the lower half of the modes. The modes have Bose–Einstein statistics, and the structure is frozen at every temperature. Anharmonicity, the long free paths of sound waves, any electrons' heat and a film's interfaces are left out.", "known_error": "It usually reads low, and it failed its check on changes. For about 35 chalcogenide glasses and films at room temperature, it gave a median of about 0.75 of the measured value, and 0.6 to 1.15 for eight in ten. Most bulk selenides read about 0.7, as did Ge₂Sb₂Te₅, the best-measured film, while one laboratory's films and two Te-rich glasses mostly read high. It followed the changes among bulk Ge–Ga–Se glasses, but among like tellurides it did worse than assuming none. Other temperatures are unchecked, and many such glasses soften or crystallise below 600 K.", "at_300_k_w_per_m_k": 0.131, "along_x_y_and_z_at_300_k_w_per_m_k": [0.13, 0.161, 0.102], "by_temperature_w_per_m_k": {"100 K": 0.12, "150 K": 0.126, "200 K": 0.129, "250 K": 0.13, "300 K": 0.131, "400 K": 0.132, "500 K": 0.133, "600 K": 0.133}}, "dielectric_response": {"method": "Perturbation theory in r²SCAN+rVV10 by our DFT code, on one shifted k-point, with the ions' part from the harmonic modes at Γ. One soft mode can dominate that part in a cell.", "known_error": "These weren't checked against measurements, and defect levels in a quenched cell's gap can inflate them. In 99 chalcogenide cells the electronic constant was a median 6% above that of a method in VASP, and the static one 9%.", "electronic_dielectric_constant": 6.97, "static_dielectric_constant": 8.89, "mean_born_charges_e": {"As": 1.65, "Ge": 2.41, "Se": -0.57}}, "run_times": ["r²SCAN+rVV10 relaxation, perturbation theory with a field and Allen–Feldman sums in our DFT code (97 atoms): 1,100 s on 16 vCPUs (AMD EPYC)."]}